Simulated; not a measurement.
{"formula": "EuF2", "space_group": "Fm-3m", "property": "relaxed structure and ground state", "method": {"name": "r²SCAN+D3", "program": "dft", "in_general": "The crystal is relaxed with density functional theory in a plane-wave PAW code, using r²SCAN+D3, with spin. That is r²SCAN, a meta-GGA functional, with the D3(BJ) correction for dispersion forces. DFT starts from a learned potential's guess (PET-MAD or PET-OMat) where that lies near the starting structure, and from the starting structure too where the guess goes far. A few collinear magnetic orders are tried wherever a moment survives, and the relaxation keeps the starting symmetry unless such an order lowers it. All this is at 0 K, for perfectly ordered crystals, without zero-point energy, spin–orbit coupling or a Hubbard U. D3 adds an attraction between pairs of atoms, whose strength goes by their elements and their numbers of neighbours. It is used with Becke–Johnson damping and without its three-body term. D4 has one, but its pair terms differ too, since they depend on charges and have other fitted numbers. In the binding between layers, chains or molecules, that difference outweighed the triples in about half of 38 crystals that we compared. For some elements the pairs' strength can change abruptly with the number of neighbours, which put steps of up to 75 meV per atom in the energies of their measured crystals as we scaled the cells. Such steps turned up with Cr, Mn, Fe, Co, Ni, Ge, Mo, Tc, Ru, Pd, In, Sn, W, Re, Tl and Pb, though seldom with some of them.", "caveats": ["r²SCAN can make the volume of a compound of divalent Eu 5% too small. It also binds trivalent Eu too weakly, by about 0.6 eV for each Eu atom beyond its usual error, in our test against measurement.", "The ground state's runs didn't search the filling of the open d or f shell, so a state of lower energy, perhaps with a gap, may have been missed."]}, "notes": ["r²SCAN can make the volume of a compound of divalent Eu 5% too small. It also binds trivalent Eu too weakly, by about 0.6 eV for each Eu atom beyond its usual error, in our test against measurement."], "caution": "Some of these results are doubtful; see the notes after them.", "structure": {"cell": {"a": 5.788}, "sites": [["Eu", "4a", 0, 0, 0], ["F", "8c", 0.25, 0.25, 0.25]], "relaxed_in": "r²SCAN+D3", "starting_structure": "a measured one from the Crystallography Open Database", "before_relaxation": {"space_group": "Fm-3m", "cell": {"a": 5.796}, "sites": [["Eu", "4a", 0, 0, 0], ["F", "8c", 0.25, 0.25, 0.25]]}}, "values": {"volume_Å3_per_atom": 16.16, "density_g_per_cm3": 6.51, "formation_energy_eV_per_atom": -4.12, "band_gap_eV": 0.06, "least_direct_gap_eV": 0.15, "magnetic_order": "ferromagnetic", "net_spin_moment_μB_per_formula_unit": 7.0, "largest_atomic_spin_moment_μB": 6.78}, "measured": ["Measured at an unlisted temperature: a = 5.796 Å (Naturwissenschaften 26, 495, 1938; COD 1010395). Cells that old were often given in kX units, and so may be 0.2% too short. The relaxed volume is 0.4% smaller."], "notes_on_the_results": {"notes": ["Relaxed EuF₂: space group Fm-3m, 3 atoms in the primitive cell, 16.16 Å³ per atom, 6.51 g/cm³", "Neighbours: Eu has 8 F at 2.51 Å [EuF₈ cube]. F has 4 Eu at 2.51 Å.", "Formation energy: −4.120 eV per atom, from distorted bcc Eu (space group Cmme, antiferromagnetic in r²SCAN+D3) and F₂ molecules.", "Magnetism: undecided, since the lowest states are too close to rank with confidence. One has opposed spins and no net moment, and the results here are for another, which is ferromagnetic, with a net moment of 7.00 μB per formula unit (μ₀M = 1.683 T). The moments within atomic spheres, whose radii are about 0.4 of each atom's shortest bond and so grow with it, are Eu 6.78 μB.", "This is the lowest state found from four collinear starts. On the structure relaxed from parallel spins, rougher runs with fewer k-points give the states these energies in meV per Eu, by the share of Eu–Eu pairs that are opposed: parallel, 0; half at 4.09 Å and all at 5.79 Å, +1.2; 2/3 at 4.09 Å and 1/3 at 5.79 Å, +1.8; 2/3 at 4.09 Å and none at 5.79 Å, +1.8. With the full k-points, and relaxed only where that promised a gain, the best other state lies 1.3 meV per Eu higher. The gap depends on the order: in r²SCAN+D3 and on the same k-points, the other state, with opposed spins and no net moment, has a gap of 0.31 eV.", "Band gap (r²SCAN+D3): 0.06 eV, indirect, from X to Γ. Both edges belong to the majority spin. The least direct gap within one spin is 0.15 eV, at Γ. But r²SCAN puts europium's filled 4f states too high, so the real gap may be much wider."], "on_the_method": {"caveats": ["The least direct gap within one spin is 0.15 eV, at Γ. But r²SCAN puts europium's filled 4f states too high, so the real gap may be much wider."]}}, "run_times": {"this_calculation": ["r²SCAN+D3 single point, 7 runs (spin-polarised): from 2 s (3 atoms, 7×7×7 k-mesh, light settings) to 19 s (12 atoms, 128 k-points, light settings) on 4 vCPUs (Intel Xeon), summing to 47 s.", "r²SCAN+D3 single point, 2 runs (spin-polarised): 16 s (6 atoms, 2,048 k-points) and 47 s (12 atoms, 1,024 k-points) on 16 vCPUs (Intel Xeon).", "r²SCAN+D3 relaxation (3 atoms, 9×9×9 k-mesh, spin-polarised, 4 steps): 11 s on 4 vCPUs (Intel Xeon).", "r²SCAN+D3 relaxation (3 atoms, 16×16×16 k-mesh, spin-polarised, 2 steps): 23 s on 16 vCPUs (Intel Xeon).", "r²SCAN+D3 single point with band energies, 2 runs (3 atoms, 16×16×16 k-mesh, spin-polarised): 15 s (bands at 5 k-points) and 16 s (bands at 145 k-points) on 4 vCPUs (Intel Xeon).", "s-dftd3, D3 dispersion energies at several volumes (3 atoms): 1 s on 4 vCPUs (AMD EPYC).", "Together these used 29 vCPU-minutes."]}}